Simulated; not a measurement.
{"formula": "DySBr", "space_group": "Pmmn", "property": "lattice thermal conductivity", "of": {"temperature_K": 300}, "method": {"name": "the phonons' Boltzmann equation with three-phonon, four-phonon and isotope scattering, and wave-like tunnelling between branches, on forces from r²SCAN+rVV10", "program": "Our DFT code, phono3py 4.13 and FourPhonon 1.3, with our own scripts for the force constants", "known_error": "In our test of r²SCAN+rVV10 near 300 K on 14 crystals of layers or chains, and none of molecules, it was typically a factor of 1.4 from the measured value, and mostly too high."}, "notes": ["The crystal is taken as perfectly ordered, and any mixing of its elements on one kind of site, as in a solid solution, would usually lower the conductivity, and greatly if their masses differ widely.", "The conductivity is a mean over directions, for the perfect lattice as it is at 0 K, whether or not that survives to this temperature.", "The force constants were fitted to the forces in 156 randomly displaced supercells, with Born charges found by perturbation theory in our DFT code with r²SCAN.", "Across weak bonds the value is the least sure: in three layered crystals, other random supercells moved it by 11 to 24%, and the ratio of the best direction to the worst by up to 37%.", "The strongest bonds set the cubic forces' share, which says little of a loosely held atom.", "The carriers' medians are weighted by the heat that each mode carries, and that of the free path needn't be the product of the other two. These medians follow whichever modes still carry the heat, so more scattering can raise them.", "The carriers' speed along a direction is only its part that way, and the figures that name no direction are of the mean.", "Branches are counted from the lowest at each wavevector.", "The phonons' mesh has 1,989 wavevectors, and a listed mode's share of the heat is that of all its equivalent wavevectors together. The modes nearest Γ also stand for the longer waves that the mesh misses, so their shares, and those of the lowest frequencies, depend on the mesh. The four-phonon rates are sampled at random, so the lifetime and share of a mode that is scattered mostly that way can be far off.", "Tunnelling between branches is in the conductivity, and is left out of the shares of the heat and of the medians.", "The grains' walls are taken to scatter every phonon. The values by axis within one grain have the bulk crystal's tunnelling.", "The 4f levels of Dy, which scatter phonons and hold heat in a real crystal, are left out.", "Wavevectors q are in the reciprocal axes of the conventional cell.", "Our tests of these vibrations against measurement had no crystal with a partly filled 4f shell in the core.", "The remaining notes are on the crystal's structure and ground state.", "Dy is calculated as trivalent, with its 4f electrons held in the core, so their moment and levels are left out. Its PAW file is pslibrary's, regenerated with an added f projector that was set by agreement with VASP.", "The gap in r²SCAN+rVV10 is usually too narrow, but the 4f levels that are left out, above all Pr's and Tb's, can really lie inside a wide gap, and make the real one narrower still."], "structure": {"origin_choice": 2, "cell": {"a": 4.049, "b": 5.351, "c": 7.995}, "sites": [["Dy", "2a", 0.25, 0.25, 0.1414], ["S", "2b", 0.25, 0.75, 0.0886], ["Br", "2b", 0.25, 0.75, 0.6163]], "relaxed_in": "r²SCAN+rVV10", "starting_structure": "a calculated one from the Materials Project"}, "values": {"conductivity_W_per_m_K": 3.4, "conductivity_by_axis_W_per_m_K": {"a": 5.1, "b": 4.5, "c": 0.55}, "isotopically_pure_conductivity_W_per_m_K": 3.4, "conductivity_in_100_nm_grains_W_per_m_K": 2.5, "conductivity_by_axis_within_one_100_nm_grain_W_per_m_K": {"a": 3.6, "b": 3.6, "c": 0.42}, "frequency_below_which_heat_is_carried_in_100_nm_grains_cm-1": {"50%": 58, "90%": 225}, "percent_of_heat_by_the_lowest_three_branches_in_100_nm_grains": 45, "lattice_thermal_diffusivity_mm2_per_s": 2.5, "isochoric_heat_capacity_MJ_per_m3_K": 1.36, "heat_carriers": {"median_free_path_nm": 16, "median_speed_km_per_s": 1.7, "median_lifetime_ps": 11, "percent_of_heat_capacity_that_carries_half_the_heat": 4.7}, "heat_carriers_along_the_best_direction": {"median_speed_km_per_s": 1.4, "median_lifetime_ps": 12, "percent_of_heat_capacity_that_carries_half_the_heat": 2.1}, "heat_carriers_along_the_worst_direction": {"median_speed_km_per_s": 0.7, "median_lifetime_ps": 15, "percent_of_heat_capacity_that_carries_half_the_heat": 1.0}, "frequency_below_which_heat_is_carried_cm-1": {"50%": 47, "90%": 179}, "percent_of_heat_by_frequency_cm-1": {"0 to 25": 22, "25 to 50": 30, "50 to 75": 17, "75 to 100": 13, "100 to 125": 5, "125 to 150": 2, "150 to 175": 1, "175 to 200": 0, "200 to 225": 2, "225 to 250": 3, "over 250": 5}, "percent_of_heat_by_branch": {"1": 15, "2": 21, "3": 19, "4": 8, "5": 6, "6": 5, "7 to 18": 26}, "modes_that_carry_the_most_heat": [{"branch": 3, "at": "q = (1/17, 0, 0)", "equivalent_wavevectors": 2, "frequency_cm-1": 19, "speed_km_per_s": 3.9, "lifetime_ps": 140, "percent_of_heat": 3.0}, {"branch": 2, "at": "q = (1/17, 1/13, 0)", "equivalent_wavevectors": 4, "frequency_cm-1": 18, "speed_km_per_s": 2.4, "lifetime_ps": 110, "percent_of_heat": 1.5}, {"branch": 2, "at": "q = (0, 1/13, 0)", "equivalent_wavevectors": 2, "frequency_cm-1": 10, "speed_km_per_s": 2.1, "lifetime_ps": 240, "percent_of_heat": 1.4}, {"branch": 2, "at": "q = (1/17, 0, 0)", "equivalent_wavevectors": 2, "frequency_cm-1": 11, "speed_km_per_s": 2.2, "lifetime_ps": 220, "percent_of_heat": 1.4}, {"branch": 3, "at": "q = (1/17, 1/13, 0)", "equivalent_wavevectors": 4, "frequency_cm-1": 27, "speed_km_per_s": 3.6, "lifetime_ps": 39, "percent_of_heat": 1.2}, {"branch": 3, "at": "q = (1/17, 1/13, 1/9)", "equivalent_wavevectors": 8, "frequency_cm-1": 28, "speed_km_per_s": 3.5, "lifetime_ps": 24, "percent_of_heat": 1.2}, {"branch": 2, "at": "q = (1/17, 1/13, 1/9)", "equivalent_wavevectors": 8, "frequency_cm-1": 19, "speed_km_per_s": 2.3, "lifetime_ps": 51, "percent_of_heat": 1.1}, {"branch": 3, "at": "q = (0, 1/13, 1/9)", "equivalent_wavevectors": 4, "frequency_cm-1": 23, "speed_km_per_s": 3.8, "lifetime_ps": 30, "percent_of_heat": 1.0}], "heat_capacity_weighted_anharmonic_linewidth_percent_of_frequency": 1.6, "cubic_forces_at_classical_thermal_displacements_percent_of_harmonic": 19, "four_phonon_percent_of_heat_carrying_phonons_scattering": 24, "tunnelling_percent_of_conductivity": 2}, "ground_state": {"method": "r²SCAN+rVV10", "program": "our DFT code", "energy_above_hull_meV_per_atom": 0, "magnetic_order_without_4f_moments": "none"}, "notes_on_the_results": {"notes": ["The conductivity would be 44% higher without four-phonon scattering, and 2% lower in the relaxation-time approximation.", "Our own correction for the longest sound waves, which phono3py's mesh samples poorly, gives 7% of the conductivity.", "By the fitted force constants, the lowest optical mode at Γ is 45 cm⁻¹, moving the atoms mostly along b, with 71% of its kinetic energy on Br and 26% on Dy; and the lowest mode of the waves that double the cell, at q = (0, 0, 1/2), is 21 cm⁻¹, moving the atoms mostly along b, with 82% of its kinetic energy on Dy and 15% on S. Under 40 cm⁻¹ the fit can be off by tens of cm⁻¹, and can hide a weak instability.", "A separate calculation of its harmonic spectrum, by frozen waves, found no imaginary mode at its own wavevectors."]}, "run_times": {"this_property": ["Drawing of randomly displaced supercells: 1 s on 4 vCPUs (AMD EPYC).", "Our DFT code, r²SCAN+rVV10 single point, 128 runs: from 8 s (18 atoms, 2×2×2 k-mesh) to 22 s (30 atoms, 6 k-points) on 4 vCPUs (AMD EPYC), summing to 30 min.", "Our DFT code, r²SCAN+rVV10 single point, 32 runs (30 atoms): from 7 s to 12 s (both of those: 2×2×2 k-mesh) on 16 vCPUs (AMD EPYC), summing to 5.3 min.", "Our DFT code, r²SCAN DFPT permittivity and Born charges with their ground state (6 atoms, 48 k-points, 192-point k-mesh for the field's response in a reduced basis, 576-point k-mesh for the sum of the electric susceptibility): 88 s on 4 vCPUs (AMD EPYC).", "phono3py and FourPhonon, phonon Boltzmann transport with three-phonon scattering and randomly sampled four-phonon processes, after a fit of force constants to given forces (6 atoms, 1,989 three-phonon q-points): 4.3 min on 16 vCPUs (Intel Xeon).", "Together these used 4.7 vCPU-hours."]}}